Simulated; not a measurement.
{"formula": "C13H20N2O", "space_group": "P-1", "property": "point defect", "of": {"defect": "O vacancy"}, "method": {"name": "DD-RSH-CAM supercell at one k-point, with the atoms held where r²SCAN+rVV10 left them after a search in PBEsol, and corrected for its size", "program": "VASP 6.6.1, with our DFT code for the band gap and the permittivities, and pydefect 0.10.1 for the correction", "known_error": "Seven anion vacancies' levels were 0.2 eV from measured ones on average."}, "notes": ["Charges from +2 to −2 were calculated, in a supercell of 216 atoms whose images lie 12.5 Å apart. There, at one mean-value k-point, away from Γ, VASP relaxed eleven defect structures with PBEsol, and then, with r²SCAN+rVV10, the best at each charge that the defect held. A relaxation stops, often at its first step in the second functional, once it is predicted to gain under 4 meV more in the first or 8 meV in the second, and that gain is counted. One that runs out of steps may have up to 50 meV left. The size correction (after Kumagai and Oba) uses a static permittivity of 2.9 to 3.1 by axis.", "The remaining notes are on the crystal's structure and ground state.", "In a crystal of molecules, the gap in r²SCAN+rVV10 was typically 35 to 45% narrower than by G₀W₀ in our tests."], "caution": "Some of these results are doubtful; see the notes after them.", "values": {"stable_charges": null, "transition_levels": null}, "structure": {"cell": {"a": 6.942, "b": 8.027, "c": 10.861, "alpha": 89.12, "beta": 87.48, "gamma": 67.04}, "sites": [["C", "2i", 0.096, 0.2055, 0.2237], ["C", "2i", 0.1454, 0.7056, 0.7964], ["C", "2i", 0.1772, 0.6053, 0.9201], ["C", "2i", 0.1994, 0.2007, 0.4363], ["C", "2i", 0.2024, 0.3397, 0.2365], ["C", "2i", 0.1994, 0.3736, 0.3754], ["C", "2i", 0.2043, 0.8081, 0.2443], ["C", "2i", 0.2061, 0.9217, 0.3525], ["C", "2i", 0.2297, 0.8514, 0.8047], ["C", "2i", 0.2637, 0.5712, 0.6937], ["C", "2i", 0.2653, 0.9331, 0.9078], ["C", "2i", 0.3328, 0.0709, 0.8671], ["C", "2i", 0.3373, 0.0689, 0.7401], ["H", "2i", 0.0769, 0.8745, 0.183], ["H", "2i", 0.0598, 0.4899, 0.4044], ["H", "2i", 0.081, 0.6926, 0.9946], ["H", "2i", 0.0857, 0.2262, 0.514], ["H", "2i", 0.1252, 0.4639, 0.1849], ["H", "2i", 0.137, 0.4872, 0.9151], ["H", "2i", 0.1672, 0.1151, 0.1456], ["H", "2i", 0.1956, 0.6838, 0.2798], ["H", "2i", 0.2147, 0.4575, 0.6941], ["H", "2i", 0.2409, 0.6332, 0.6024], ["H", "2i", 0.2436, 0.8974, 1.0019], ["H", "2i", 0.2648, 0.9062, 0.6132], ["H", "2i", 0.3412, 0.5585, 0.9439], ["H", "2i", 0.3529, 0.7728, 0.1916], ["H", "2i", 0.3347, 0.3999, 0.4019], ["H", "2i", 0.3535, 0.1162, 0.4694], ["H", "2i", 0.3634, 0.2763, 0.1995], ["H", "2i", 0.3757, 0.1585, 0.9245], ["H", "2i", 0.3833, 0.1483, 0.6731], ["H", "2i", 0.4312, 0.5168, 0.7094], ["O", "2i", 0.2689, 0.8473, 0.4526], ["N", "2i", 0.15, 0.1012, 0.3386], ["N", "2i", 0.2755, 0.9356, 0.7035]], "relaxed_in": "r²SCAN+rVV10", "starting_structure": "a measured one from the Crystallography Open Database"}, "ground_state": {"method": "r²SCAN+rVV10", "program": "our DFT code", "energy_above_hull_meV_per_atom": 108, "magnetic_order": "none"}, "notes_on_the_results": {"notes": ["VASP then ran DD-RSH-CAM on five of the defect's structures and on the perfect cell, with the atoms held. Those are the states that were stable in r²SCAN or might become so, and the hybrid hasn't tested any other charge. The valence-band top is the perfect cell's highest level, moved by r²SCAN's step from its k-point to the true top, and the gap of 7.2 eV is DD-RSH-CAM's by our DFT code. DD-RSH-CAM's share of exact exchange falls from 100% at short range to 37% at long range, which is the inverse of the crystal's electronic permittivity, and is half way between at 0.4 Å.", "Its levels in DD-RSH-CAM aren't settled, since not every run finished soundly.", "Counting from the valence-band top, the study from r²SCAN+rVV10's energies, in HSE06's gap of 5.3 eV, has (+1/0) at 0.26 eV; (0/−1) at 3.18 eV. That puts (+1/0) 5.02 eV and (0/−1) 2.11 eV below HSE06's conduction-band bottom. Not all of that study's levels are settled.", "These further numbers aren't settled. By DD-RSH-CAM's own states, at +1, 0, −1 and −2, (+1/0) lies 1.69 eV above the valence-band top, (0/−1) lies 3.06 eV below the conduction-band bottom and (−1/−2) lies 0.02 eV below the conduction-band bottom.", "The remaining notes are on the crystal's structure and ground state.", "Its volume ends 6% smaller than in the measured structure from which it began. The calculation leaves out thermal and zero-point expansion."]}, "run_times": {"this_property": ["Our DFT code, r²SCAN DFPT permittivity and Born charges with their ground state (72 atoms, 18 k-points, further k-points of its own for the field's response): 44 s on 16 vCPUs (Intel Xeon).", "Our DFT code, RPA@r²SCAN dielectric matrix at one q-point with its ground state (72 atoms, 2 k-points, 2,323 empty bands, 100 eV screening cutoff): 3.2 min on 16 vCPUs (Intel Xeon).", "Our DFT code, DD-RSH-CAM single point (72 atoms, 12 k-points): 4.2 min on 16 vCPUs (Intel Xeon).", "Our DFT code, DD-RSH-CAM's screened stand-in single point with band energies (72 atoms, 12 k-points, bands at 2 k-points): 4.2 min on 16 vCPUs (Intel Xeon).", "Our DFT code, r²SCAN single point, 2 runs (72 atoms): 5 s (18 k-points) and 18 s (80 k-points) on 16 vCPUs (AMD EPYC).", "Our DFT code, r²SCAN single point with band energies, 4 runs (72 atoms): from 13 s (18 k-points, bands at 46 k-points) to 25 s (48 k-points, bands at 4 k-points) on 16 vCPUs, summing to 68 s.", "Our DFT code, HSE06 single point with band energies (72 atoms, 12 k-points, bands at 2 k-points): 5.1 min on 16 vCPUs (Intel Xeon).", "Our DFT code, r²SCAN DFPT Γ-point phonons, permittivity and Born charges with their ground state (72 atoms, 18 k-points, further k-points of its own for the field's response): 3.5 min on 16 vCPUs (Intel Xeon).", "pydefect, finite-size charge corrections, 17 runs: 2 to 4 s each on 4 vCPUs, summing to 42 s.", "Its runs, timed or not, include those on the perfect crystal, and the semilocal search for the defect's structures."]}}